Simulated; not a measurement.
{"formula": "KNaGa2I4", "space_group": "P2/m", "property": "electric field gradients and quadrupole couplings", "method": {"name": "r²SCAN+rVV10", "program": "dft", "known_error": "In our tests on 74 crystals, 83 quadrupole couplings of various elements lay typically 10% from the measured ones, and within 25% four times in five, though small ones can be far off."}, "notes": ["The gradients are for atoms at rest. Vzz is the tensor's principal value of largest size. A coupling is the size of eQVzz/h, for the isotope's tabulated quadrupole moment Q (Stone, IAEA, INDC(NDS)-0833, 2021). A site's number counts its element's sites in the structure's order.", "Spin–orbit coupling is left out, which can move the gradients at and beside I. In our tests it moved some heavy elements' by next to nothing, and Bi's in Bi₂Se₃ by over half.", "The remaining notes are on the crystal's structure and ground state.", "The gap of a halide in r²SCAN+rVV10 is typically 25 to 35% too narrow, by our tests."], "caution": "Some of these results are doubtful; see the notes after them.", "structure": {"cell": {"a": 8.139, "b": 4.682, "c": 8.153, "beta": 109.28}, "sites": [["K", "1a", 0, 0, 0], ["Na", "1f", 0, 0.5, 0.5], ["Ga", "1e", 0.5, 0.5, 0], ["Ga", "1g", 0.5, 0, 0.5], ["I", "2m", 0.2501, 0, 0.7391], ["I", "2n", 0.2582, 0.5, 0.2642]], "relaxed_in": "r²SCAN+rVV10", "starting_structure": "a calculated one from the Alexandria database"}, "values": {"sites": {"K": {"Vzz_1e21_V_per_m2": -0.23, "asymmetry": 0.82, "isotope": "39K", "quadrupole_coupling_size_MHz": 0.334, "highest_NQR_line_MHz": 0.185}, "Na": {"Vzz_1e21_V_per_m2": 0.076, "asymmetry": 0.98, "isotope": "23Na", "quadrupole_coupling_size_MHz": 0.191, "highest_NQR_line_MHz": 0.109}, "Ga1": {"Vzz_1e21_V_per_m2": -0.24, "asymmetry": 0.54, "isotope": "69Ga", "quadrupole_coupling_size_MHz": 1.0, "highest_NQR_line_MHz": 0.524}, "Ga2": {"Vzz_1e21_V_per_m2": -0.169, "asymmetry": 0.87, "isotope": "69Ga", "quadrupole_coupling_size_MHz": 0.701, "highest_NQR_line_MHz": 0.392}, "I1": {"Vzz_1e21_V_per_m2": -3.77, "asymmetry": 0.42, "Vzz_axis": "along its bonds to Ga and K", "isotope": "127I", "quadrupole_coupling_size_MHz": 62.6, "highest_NQR_line_MHz": 18.2}, "I2": {"Vzz_1e21_V_per_m2": 3.76, "asymmetry": 0.08, "Vzz_axis": "along its bonds to Ga and Na", "isotope": "127I", "quadrupole_coupling_size_MHz": 62.6, "highest_NQR_line_MHz": 18.8}}}, "ground_state": {"method": "r²SCAN+rVV10", "program": "dft", "energy_above_hull_meV_per_atom": 117, "magnetic_order": "none"}, "notes_on_the_results": {"notes": ["By Löwdin's projections, I1's p orbital along the axis of Vzz holds 1.81 electrons, and the two across it 1.81 each on average; I2's p orbital along the axis of Vzz holds 1.81 electrons, and the two across it 1.81 each on average. These counts move charge from anions to cations, so they compare only between sites with like neighbours, and to about 0.03 electron. In our tests an imbalance of under 0.2 electron followed the gradient poorly.", "Where the asymmetry is near 1, Vzz's sign and axis say little."]}, "run_times": {"this_property": ["r²SCAN+rVV10 single point with electric field gradients (8 atoms, 120 k-points): 41 s on 4 vCPUs (Intel Xeon).", "r²SCAN+rVV10 single point (8 atoms, 120 k-points): 47 s on 4 vCPUs (Intel Xeon).", "Together these used 5.9 vCPU-minutes."]}}